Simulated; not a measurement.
{"formula": "Cs2Sc2UTe6", "space_group": "C2/m", "property": "band gap", "method": {"name": "HSE06, without phonons or spin–orbit coupling", "program": "dft", "known_error": "We have no test on such magnets, and in our tests on four magnetic dioxides of actinides HSE06 missed the measured gap by 0.3 eV on average."}, "notes": ["Whether the gap is direct is judged in the zone of the magnetic cell, which is twice as large as the crystal's primitive cell and folds its bands.", "Spin–orbit coupling, which is left out, splits the 5f bands of uranium, and may change this gap markedly.", "HSE06 with spin–orbit coupling isn't set up here for magnets.", "The remaining notes are on the crystal's structure and ground state.", "A partly filled 5f shell has several states in r²SCAN, and a calculation can end in one that is up to 0.1 eV per atom above the lowest, with another gap and another ranking of the magnetic orders.", "The ground state's moments on uranium are the spins alone, without the orbital moments that spin–orbit coupling brings. The real moments on uranium, and their order, may be quite different, or they may vanish.", "Spin–orbit coupling, which is left out, splits the 5f bands of uranium, and may change the band gap markedly.", "r²SCAN+rVV10 can choose the wrong magnetic order, or give one to a crystal that really has none."], "caution": "The crystal's structure or ground state is in some doubt; see the notes after the results.", "structure": {"cell": {"a": 7.45, "b": 12.844, "c": 9.339, "beta": 104.75}, "sites": [["Cs", "4g", 0, 0.1638, 0], ["Sc", "4h", 0, 0.3331, 0.5], ["U", "2c", 0, 0, 0.5], ["Te", "4i", 0.2881, 0, 0.3149], ["Te", "8j", 0.2341, 0.1706, 0.685]], "relaxed_in": "r²SCAN+rVV10", "starting_structure": "a calculated one from the Alexandria database"}, "values": {"band_gap_eV": 1.77, "gap_type": "indirect", "least_direct_gap_eV": 1.83, "band_gap_with_spin_orbit_eV": null}, "ground_state": {"method": "r²SCAN+rVV10", "program": "dft", "energy_above_hull_meV_per_atom": 8, "band_gap_eV": 0.59, "magnetic_order": "antiferromagnetic", "kind_of_order_is_decided_in_this_method": false}, "notes_on_the_results": {"notes": ["HSE06 was started in more than one way, since it can stay in whichever state of an open shell it begins with.", "The run that is given began from a filling of the orbitals that a search in PBEsol+U had found, with a U on the d or f orbitals in its semilocal first stage alone.", "It ends 0.2 meV per atom below the state that HSE06 reaches from r²SCAN+rVV10's moments alone, on the same structure.", "Another state of the electrons lies only 0.2 meV per atom above this one in HSE06, and has a gap of about 1.6 eV, so the result hangs on a very small difference in energy.", "The remaining notes are on the crystal's structure and ground state.", "The magnetic order is undecided, since the orders that were compared may have ended in different structures or states."]}, "run_times": {"this_property": ["HSE06 single point with band energies, with its SCF unconverged (22 atoms, 8 k-points, bands at 5 k-points, spin-polarised): 7.3 min on 32 vCPUs (Intel Xeon).", "HSE06 single point with band energies, 2 runs (22 atoms, 8 k-points, bands at 5 k-points, spin-polarised): 61 to 77 min each on 32 vCPUs (Intel Xeon).", "PBEsol+U single point, 2 runs (22 atoms, 4 k-points, spin-polarised): 52 s to 6.9 min each on 4 vCPUs (Intel Xeon).", "PBEsol+U search for the lowest filling of the orbitals (22 atoms, 4 k-points, spin-polarised, light settings): 12 min on 4 vCPUs (Intel Xeon).", "Together these used 78 vCPU-hours."]}}